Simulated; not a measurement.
{"formula": "BaAu2GeSe2S2", "space_group": "C2", "property": "effective masses", "method": {"name": "r²SCAN+rVV10 without spin–orbit coupling or phonons, as the bare bands' conductivity masses, averaged over each edge's carriers at 300 K", "program": "The DFT code and BoltzTraP2 26.3.1", "known_error": "In our tests against HSE06 with spin–orbit coupling, r²SCAN's mean masses were 8% off for the electrons of 12 semiconductors and 13% off for the holes of nine, which were mostly too light."}, "notes": ["A carrier's mass is the harmonic mean over directions.", "The distance to the next band is the least at one k-point, among the states within 0.1 eV of the edge.", "Spin–orbit coupling on its heavy atoms can change the masses markedly.", "Coordinates of k are in the reciprocal axes of the conventional cell."], "caution": "The crystal's structure or ground state is in some doubt; see the notes after the results.", "values": {"electron_mass_mₑ": 0.35, "electron_masses_by_direction_mₑ": {"at 8° from c": 0.29, "at 8° from the normal to the bc plane": 0.38, "along b": 0.43}, "electron_density_of_states_mass_mₑ": 0.38, "effective_density_of_conduction_states_at_300_K_per_cm3": 6e+18, "conduction_bottom_at": "Γ", "distance_to_the_next_conduction_band_eV": 1.46, "hole_mass_mₑ": 0.53, "hole_masses_by_direction_mₑ": {"at 4° from the normal to the bc plane": 0.31, "along b": 0.51, "at 4° from c": 1.8}, "hole_density_of_states_mass_mₑ": 0.67, "effective_density_of_valence_states_at_300_K_per_cm3": 1.4e+19, "valence_top_at": "zone-boundary point k = (0, 1, 0)", "distance_to_the_next_valence_band_eV": 1.13}, "structure": {"cell": {"a": 10.112, "b": 8.171, "c": 6.518, "beta": 129.05}, "sites": [["Ba", "2a", 0, 0, 0], ["Au", "2b", 0, 0.325, 0.5], ["Au", "2b", 0, 0.6818, 0.5], ["Ge", "2a", 0, 0.4899, 0], ["Se", "4c", 0.1812, 0.6623, 0.3743], ["S", "4c", 0.164, 0.3319, 0.96]], "relaxed_in": "r²SCAN+rVV10", "starting_structure": "a calculated one from the Open Quantum Materials Database"}, "ground_state": {"method": "r²SCAN+rVV10", "program": "dft", "energy_above_hull_meV_per_atom": 30, "magnetic_order": "none"}, "notes_on_the_results": {"notes": ["The remaining notes are on the crystal's structure and ground state.", "At its size, the gap in r²SCAN+rVV10 is typically 20 to 40% too narrow, by our tests, and can be under half the real one."]}, "run_times": {"this_property": ["r²SCAN+rVV10 single point with band energies, 5 runs (8 atoms, 108 k-points): from 10 s (bands at 74 k-points) to 28 s (bands at 219 k-points) on 16 vCPUs (AMD EPYC), summing to 97 s.", "r²SCAN+rVV10 single point with band energies (8 atoms, 108 k-points, bands at 36 k-points): 19 s on 4 vCPUs (AMD EPYC).", "BoltzTraP2, band interpolation and Boltzmann transport (8 atoms, 2 bands, 558 irreducible k-points): 23 s on 4 vCPUs (Intel Xeon).", "Together these used 29 vCPU-minutes."]}}